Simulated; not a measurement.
{"formula": "FeNi5Zn4", "space_group": "P4/mmm", "property": "magnetic ground state among collinear orders", "method": {"name": "r²SCAN", "program": "dft", "known_error": "On metals of V to Ni other than oxides and halides in our tests, it told rightly whether a magnet has a net moment or is an antiferromagnet in 82 of 96, made strong magnets' net moments 14% too large on average, and gave moments to 13 of 22 that have no magnetic order. Its competing phases and elements may have used any of our builds. Put on one zero, their energies agreed within 0.13 meV per atom in nine of ten, but about one magnetic run in fifty ended in another state."}, "notes": ["The moments are spins alone, and a site's is that within a sphere whose radius is about 0.4 of its atom's shortest bond.", "A label such as Ni2 counts that element's sites, in the structure's order.", "Moments that are too large can reverse the polarisation's sign, as they do in iron.", "r²SCAN puts the magnetic metals Cr, Fe and Co too low in energy beside many of their compounds, so one that has been made can seem unstable, most of all where that element is among its competing phases.", "In our tests r²SCAN made most magnetic metals' net moments too large, a few by over half. A weak moment can be several times too large, and even a large one may not be real."], "caution": "Some of these results are doubtful; see the notes after them.", "values": {"magnetic_order": "ferromagnetic", "kind_of_order_is_decided_in_this_method": false, "net_moment_μB_per_formula_unit": 4.06, "magnetisation_T": 0.41, "site_moments_μB": {"Fe": 3.14, "Ni2": 0.63, "Ni3": -0.06}, "spin_polarisation_at_fermi_level_percent": -15, "list_of_orders": [{"order": "parallel spins", "energy_meV_per_magnetic_atom": 0}, {"order": "spins opposed in none of the Fe–Fe pairs at 2.68 Å and all at 16.08 Å", "energy_meV_per_magnetic_atom": 2.6}, {"order": "spins opposed in 1/4 of the Fe–Fe pairs at 2.68 Å and all at 16.08 Å", "energy_meV_per_magnetic_atom": 43}, {"order": "spins opposed in 1/4 of the Fe–Fe pairs at 2.68 Å and none at 16.08 Å", "energy_meV_per_magnetic_atom": 46}, {"order": "spins opposed in all of the Fe–Fe pairs at 2.68 Å and all at 16.08 Å", "energy_meV_per_magnetic_atom": 86}]}, "structure": {"cell": {"a": 2.68, "c": 16.084}, "sites": [["Fe", "1a", 0, 0, 0], ["Ni", "1d", 0.5, 0.5, 0.5], ["Ni", "2h", 0.5, 0.5, 0.0971], ["Ni", "2h", 0.5, 0.5, 0.3001], ["Zn", "2g", 0, 0, 0.2003], ["Zn", "2g", 0, 0, 0.4002]], "relaxed_in": "r²SCAN", "starting_structure": "a calculated one from the Alexandria database"}, "ground_state": {"method": "r²SCAN", "program": "dft", "energy_above_hull_meV_per_atom": 14}, "notes_on_the_results": {"notes": ["By their coarse meshes of k-points, the list's energies can be several meV off.", "The polarisation is averaged over about 0.1 eV, and is negative since it favours the minority spin.", "The magnetic order is undecided, since the lowest states are too close to rank with confidence. One of them has opposed spins and no net moment, and the values are for another.", "This is the lowest state found from 11 collinear starts. The list's distances and energies, per magnetic atom, are from rougher runs with fewer k-points, on the structure relaxed from parallel spins. With the full k-points, and relaxed only where that promised a gain, the best other state lies 1.0 meV per magnetic atom higher. The list leaves out further states, from +65 up. The atoms that count as magnetic here are all of the Fe and 2/5 of the Ni."]}}